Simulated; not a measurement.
{"formula": "ZnZr2F11", "space_group": "C2/c", "property": "magnetic ground state among collinear orders", "method": {"name": "r²SCAN", "program": "dft", "known_error": "On insulators without a U in our tests, it told rightly whether a magnet has a net moment or is an antiferromagnet in 124 of 135, missed measured ordered moments by 0.4 μB on average, and gave an order to 9 of 22 that really have none. Its competing phases and elements may have used any of our builds. Put on one zero, their energies agreed within 0.13 meV per atom in nine of ten, but about one magnetic run in fifty ended in another state."}, "notes": ["The moments are spins alone, and a site's is that within a sphere whose radius is about 0.4 of its atom's shortest bond.", "A label such as F1 counts that element's sites, in the structure's order.", "Where the moments lie on non-metals, the gap in r²SCAN can be far narrower than a hybrid functional's."], "caution": "Some of these results are doubtful; see the notes after them.", "values": {"magnetic_order": "ferromagnetic", "kind_of_order_is_decided_in_this_method": false, "net_moment_μB_per_formula_unit": 1.0, "magnetisation_T": 0.061, "site_moments_μB": {"F1": 0.4, "F4": 0.3}, "list_of_orders": [{"order": "parallel spins", "energy_meV_per_magnetic_atom": 0}, {"order": "spins opposed in all of the F4–F4 pairs at 2.83 Å and all at 3.71 Å", "energy_meV_per_magnetic_atom": 0.0}, {"order": "spins opposed in all of the F4–F4 pairs at 2.83 Å and none at 3.71 Å", "energy_meV_per_magnetic_atom": 0.0}, {"order": "spins opposed in none of the F4–F4 pairs at 2.83 Å and all at 3.71 Å", "energy_meV_per_magnetic_atom": 0.1}]}, "structure": {"cell": {"a": 12.996, "b": 8.097, "c": 9.438, "beta": 130.07}, "sites": [["Zn", "4e", 0, 0.1254, 0.25], ["Zr", "8f", 0.2421, 0.3551, 0.2123], ["F", "4c", 0.25, 0.25, 0], ["F", "8f", 0.0812, 0.0596, 0.7024], ["F", "8f", 0.0801, 0.2868, 0.1834], ["F", "8f", 0.1041, 0.4208, 0.9441], ["F", "8f", 0.1694, 0.1215, 0.5165], ["F", "8f", 0.2063, 0.3907, 0.7223]], "relaxed_in": "r²SCAN", "starting_structure": "a calculated one from the Alexandria database"}, "ground_state": {"method": "r²SCAN", "program": "dft", "energy_above_hull_meV_per_atom": 80}, "notes_on_the_results": {"notes": ["By their coarse meshes of k-points, the list's energies can be several meV off.", "The lowest orders that were compared lie within 1 meV per magnetic atom of each other, so in this method the crystal would order only below about 10 K, if at all, unless other pairs of spins couple more strongly.", "The magnetic order is undecided, since the lowest states are too close to rank with confidence. One of them has opposed spins and no net moment, and the values are for another.", "This is the lowest state found from 20 collinear starts. The list's distances and energies, per magnetic atom, are from rougher runs with fewer k-points, on the structure relaxed from parallel spins. The list leaves out the state without moments, which lies at +150. The atoms that count as magnetic here are 3/11 of the F."]}}